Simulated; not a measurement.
{"material": "a (111) superlattice of rock-salt MgO and CaO, with 1 and 1 planes of cations in turn, stress-free", "wanted": "its energy against competing phases", "series": ["a (111) superlattice of rock-salt MgO and another oxide, with 1 and 1 planes of cations in turn, stress-free: that oxide changes", "a (hkl) superlattice of rock-salt MgO and CaO, with 1 and 1 planes of cations in turn, stress-free: the layers' plane changes", "a (111) superlattice of rock-salt MgO and CaO, stress-free: the number of planes of each changes"], "method": "Plane-wave PAW DFT in VASP 6.6.1 (a patched build, r10), at 0 K and without spin, in a neutral periodic cell, Mg₄Ca₄O₈. It has a cutoff of 600 eV, mostly the GW potentials, a correction for Pulay stress, and 32 k-points, moved a quarter of a step off Γ. The learned potential PET-MAD searched for distortions from 34 shaken starts, and PBEsol relaxed its lowest minimum. Each functional relaxed the atoms and the lattice itself, and went on downhill wherever a vibration at Γ was unstable, alone or with a strain, whose stiffness was taken from the learned potential. So only distortions with this cell's period were tried. Each other phase has its own search and relaxations, in a cell and on a k-mesh of its own. HSE06's energies are for the r²SCAN+rVV10 structures, as PBEsol's on a fine k-mesh plus the hybrid's change from it on a coarse one.", "definitions": "A formula unit is that of the undoped host, MgO, with its share of any added or missing atoms. Energies have no zero-point or thermal part, and no surfaces. A cell's framework is the bonds of the cations on Mg's sites, up to 1.3 times each one's mean length. The cell counts as its phase while it keeps most of the ideal framework's bonds, gains few others, and keeps roughly its shape, so it may be tilted, distorted, or rebuilt around a dopant. Coordinations are Hoppe's effective ones. Other compounds of these elements, which weren't tried, may lie lower.", "known_errors": ["Against measurements, where the first method is judged by marks that were set beforehand.", "Whether (Be,Mg)O films grow as rock salt or as wurtzite, in r²SCAN+rVV10, PBEsol, the LDA and HSE06: it's right in 2, 2, 2 and 2 of 2 (mark 100%). That passes.", "No superlattice has a check against measurements.", "No energy of splitting has a check against measurements.", "In four cases, finer k-meshes moved these energies by up to 1.5 meV per formula unit (6% of that difference), and HSE06's by up to 4 meV (1% of that one).", "The learned potential slightly favours polar forms. Of the first 135 cells that were searched again from another seed, two ended lower, by 1 and 4 meV per formula unit. "], "a_formula_unit_could_split_into": {"rock-salt MgO": 0.5, "rock-salt CaO": 0.5}, "its energy over the compounds into which it could split, in meV per formula unit": {"r²SCAN+rVV10": 188.6, "PBEsol": 156.2, "LDA": 158.1, "HSE06": 191.8, "methods_agree_on_the_sign": "yes"}, "each_phase_in_r²SCAN+rVV10": {"rock-salt": {"space_group": "R-3m", "a_b_c_A": [4.494, 4.494, 4.494], "volume_per_formula_unit_A3": 22.69, "mean_bond_A_and_coordination": {"Mg": [2.174, 6.0], "Ca": [2.324, 6.0]}, "framework's_bonds": {"ideal": 48, "lost": 0, "new": 0}, "largest_shift_from_an_ideal_site_A": 0.13, "HSE06_gap_eV": 6.16}, "rock-salt MgO": {"space_group": "Fm-3m", "a_b_c_A": [4.187, 4.187, 4.187], "volume_per_formula_unit_A3": 18.35, "mean_bond_A_and_coordination": {"Mg": [2.093, 6.0]}, "framework's_bonds": {"ideal": 48, "lost": 0, "new": 0}, "largest_shift_from_an_ideal_site_A": 0.0, "HSE06_gap_eV": 6.66}, "rock-salt CaO": {"space_group": "Fm-3m", "a_b_c_A": [4.777, 4.777, 4.777], "volume_per_formula_unit_A3": 27.25, "mean_bond_A_and_coordination": {"Ca": [2.388, 6.0]}, "framework's_bonds": {"ideal": 48, "lost": 0, "new": 0}, "largest_shift_from_an_ideal_site_A": 0.0, "HSE06_gap_eV": 5.34}}, "run_times": ["a search with the learned potential PET-MAD, 3 runs (16 atoms): 26 to 34 s each on 16 vCPUs (AMD EPYC).", "PBEsol relaxation in VASP, 6 runs (16 atoms): 27 to 173 s each on 16 vCPUs (AMD EPYC, Intel Xeon).", "PBEsol forces on displaced atoms in VASP, 3 runs (16 atoms): 86 to 340 s each on 16 vCPUs (AMD EPYC).", "r²SCAN+rVV10 relaxation in VASP, 3 runs (16 atoms): 439 to 951 s each on 16 vCPUs (AMD EPYC, Intel Xeon).", "PBEsol permittivity and Born charges by perturbation theory in VASP, 4 runs (16 atoms): 111 to 528 s each on 16 vCPUs (AMD EPYC, Intel Xeon).", "r²SCAN+rVV10 forces on displaced atoms in VASP, 4 runs (16 atoms): 383 to 694 s each on 16 vCPUs (AMD EPYC, Intel Xeon).", "r²SCAN+rVV10 relaxation under constant forces in VASP (16 atoms): 562 s on 16 vCPUs (Intel Xeon).", "r²SCAN+rVV10 levels on a fine mesh in VASP (16 atoms): 182 s on 16 vCPUs (AMD EPYC).", "PBEsol relaxation under constant forces in VASP (16 atoms): 156 s on 16 vCPUs (AMD EPYC).", "PBEsol levels on a fine mesh in VASP, 4 runs (16 atoms): 38 to 185 s each on 16 vCPUs (AMD EPYC, Intel Xeon).", "LDA relaxation in VASP, 3 runs (16 atoms): 36 to 184 s each on 16 vCPUs (AMD EPYC, Intel Xeon).", "LDA forces on displaced atoms in VASP, 3 runs (16 atoms): 42 to 253 s each on 16 vCPUs (AMD EPYC).", "LDA permittivity and Born charges by perturbation theory in VASP (16 atoms): 268 s on 16 vCPUs (Intel Xeon).", "LDA relaxation under constant forces in VASP (16 atoms): 103 s on 16 vCPUs (AMD EPYC).", "LDA levels on a fine mesh in VASP (16 atoms): 101 s on 16 vCPUs (AMD EPYC).", "HSE06 single point in VASP, 3 runs (16 atoms): 140 to 238 s each on 32 vCPUs (AMD EPYC, Intel Xeon).", "dielectric-dependent hybrid single point in VASP (16 atoms): 167 s on 32 vCPUs (AMD EPYC)."]}